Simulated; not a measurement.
{"formula": "AgScSnSe3", "space_group": "Cmcm", "property": "refractive index and optical absorption", "method": {"name": "r²SCAN by independent particles, moved to HSE06's gap, without excitons, local fields, phonons or spin–orbit coupling", "program": "dft", "known_error": "In our tests on 54 crystals with direct gaps over 1.2 eV, it missed the refractive index measured below the gap by 3% on average, while Abbe numbers were about a quarter too high, and absorption near the edge was often only half the measured."}, "notes": ["The onsets share the error of HSE06's gap. In our tests on 80 compounds of Cu or Ag, HSE06 missed the measured gap by 0.35 eV on average, and was usually too narrow.", "Coordinates of k are in the reciprocal axes of the conventional cell.", "The remaining notes are on the crystal's structure and ground state.", "r²SCAN puts Cu's and Ag's filled d levels too high, so such a compound's gap is typically 0.6 to 1.1 eV too narrow, and can close."], "caution": "Some of these results are doubtful; see the notes after them.", "structure": {"cell": {"a": 3.925, "b": 14.35, "c": 10.698}, "sites": [["Ag", "4c", 0, 0.3345, 0.25], ["Sc", "4a", 0, 0, 0], ["Sn", "4c", 0, 0.6765, 0.25], ["Se", "4c", 0, 0.0422, 0.25], ["Se", "8f", 0, 0.371, 0.0195]], "relaxed_in": "r²SCAN", "starting_structure": "a calculated one from the Open Quantum Materials Database"}, "values": {"refractive_index_at_long_wavelengths": 3.3, "electronic_permittivity": 10.9, "refractive_index_at_589_nm": 4.56, "refractive_index_at_589_nm_by_polarisation": {"along a": 4.34, "along b": 5.08, "along c": 4.35}, "birefringence_at_long_wavelengths": 0.146, "birefringence_at_589_nm": 0.744, "abbe_number": null, "onset_of_direct_absorption_at_1_per_μm_eV": 1.82, "onset_above_band_gap_eV": 0.49, "onset_of_direct_absorption_at_10_per_μm_eV": 1.97, "direct_absorption_at_589_nm_per_μm": 25, "efficiency_of_an_ideal_solar_cell_0.5_μm_thick_by_direct_absorption_percent": 17.7}, "ground_state": {"method": "r²SCAN", "program": "dft", "energy_above_hull_meV_per_atom": 50, "magnetic_order": "none"}, "notes_on_the_results": {"notes": ["Every transition is moved up by 0.32 eV, which makes the least direct gap 1.82 eV, as in HSE06. The band gap in HSE06 is 1.34 eV, and without phonons nothing is absorbed between the two.", "The transition across r²SCAN's least direct gap, at a point near k = (0, 0.65, 0), is allowed: its Kane energy 2|p|²/m is 1.19 eV, as a mean over polarisations (0.00 along a, 3.6 along b and 0.00 along c).", "Some polarisation reaches 1 per μm at 1.82 eV, and at 1.91 eV all of them do, a spread of 0.09 eV. By axis, it is first reached at 1.88 eV along a, 1.82 eV along b and 1.91 eV along c.", "Up to 9 eV, the mean ε₂, smoothed by 0.1 eV, has peaks of 11 at 2.3 eV, 16 at 3.0 eV and 13 at 4.3 eV.", "Light of 589 nm lies above the direct gap, so the index there is the real part of a complex one, which we haven't tested and which can change fast with the wavelength. The mean index doesn't rise from 656 nm to 486, where it is 4.48 and 3.63, so it has no Abbe number.", "Sunlight (AM1.5G) offers 35.1 mA/cm² above the band gap of 1.34 eV, of which a film 500 nm thick on a mirror, with no reflection at its front, absorbs 18.8 by direct transitions. With only the radiative loss of a perfect absorber with that gap, a film's efficiency would be 17.7%. With so indirect a gap a real film also absorbs with a phonon's help, as silicon does, and could be far more efficient.", "Spin–orbit coupling, which is left out, narrows the least direct gap by 0.06 eV, and may move the onsets by as much.", "The remaining notes are on the crystal's structure and ground state.", "The crystal's relaxation moved far from the starting structure."]}, "run_times": {"this_property": ["HSE06 single point with band energies (12 atoms, 81 k-points, bands at 7 k-points): 74 s on 16 vCPUs (Intel Xeon).", "HSE06 single point (12 atoms, 81 k-points): 46 s on 16 vCPUs (Intel Xeon).", "r²SCAN single point with independent-particle optics (12 atoms, 120 k-points, 60-point k-mesh for the optics, 158 bands, k·p interpolation between the k-points): 93 s on 4 vCPUs (Intel Xeon).", "r²SCAN single point with independent-particle optics (12 atoms, 120 k-points, 1 k-point for the optics, 29 empty bands): 40 s on 4 vCPUs (Intel Xeon).", "Together these used 41 vCPU-minutes."]}}